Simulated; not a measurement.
{"formula": "TlPbYBr6", "space_group": "P-31c", "property": "spin–orbit splittings at the band edges", "method": {"name": "r²SCAN with spin–orbit coupling", "program": "dft", "known_error": "In our tests on 11 semiconductors with no atom heavier than tellurium, r²SCAN's split-off energies were typically 5% under the measured ones (in Carrier and Wei, arXiv:cond-mat/0403409), while its gaps are usually too narrow, and its spin splittings have had only one test against measurement (Sakano et al., arXiv:1205.3005)."}, "notes": ["The bands, and so the gap, were made self-consistent with spin–orbit coupling, with no atom moved.", "The crystal has an inversion, which with time reversal keeps every level twofold, so no band's spins are split.", "The remaining notes are on the crystal's structure and ground state.", "The gap of a halide in r²SCAN+rVV10 is typically 25 to 35% too narrow, by our tests.", "With spin–orbit coupling a gap in r²SCAN+rVV10 is usually too narrow, so it needn't be nearer the real one than the gap without."], "values": {"r²SCAN_gap_without_the_coupling_eV": 3.91, "r²SCAN_gap_with_the_coupling_eV": 3.15, "valence_top_at": "Γ", "conduction_bottom_at": "Γ", "valence_spin_splitting_meV": 0, "valence_spin_splitting_coefficient_α_eV_Å": 0, "conduction_spin_splitting_meV": 0, "conduction_spin_splitting_coefficient_α_eV_Å": 0}, "structure": {"cell": {"a": 7.558, "c": 13.438}, "sites": [["Tl", "2b", 0, 0, 0], ["Pb", "2c", "1/3", "2/3", 0.25], ["Y", "2d", "2/3", "1/3", 0.25], ["Br", "12i", 0.022, 0.3781, 0.6283]], "relaxed_in": "r²SCAN+rVV10", "starting_structure": "a calculated one from the Alexandria database"}, "ground_state": {"method": "r²SCAN+rVV10", "program": "dft", "energy_above_hull_meV_per_atom": 37, "magnetic_order": "none"}, "notes_on_the_results": {"notes": ["Without the coupling, neither edge is a threefold level that lies clear of the other bands, so no split-off energy is given."]}, "run_times": {"this_property": ["r²SCAN single point, 2 runs (18 atoms): 20 s (18 k-points) and 32 s (75 k-points) on 4 vCPUs (Intel Xeon).", "r²SCAN single point with band energies, 4 runs (18 atoms, 18 k-points): from 6 s (bands at 19 k-points) to 12 s (bands at 21 k-points) on 16 vCPUs, summing to 34 s.", "r²SCAN+SOC single point with band energies (18 atoms, 18 k-points, with a search for the band edges over many further k-points): 13 s on 16 vCPUs (AMD EPYC).", "Together these used 16 vCPU-minutes."]}}